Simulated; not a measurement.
{"subject": "Diffusion of Mg along the Σ9 (114)[1-10] symmetric tilt boundary of Rh (fcc)", "series": ["Solutes and the host's own atoms diffusing along the Σ9 (114)[1-10] symmetric tilt boundary of Rh (fcc), in which the moving element changes", "Diffusion of Mg along grain boundaries of Rh (fcc), in which the boundary changes", "Diffusion of Mg along the Σ9 (114)[1-10] symmetric tilt boundary of metals, in which the host changes"], "method": "Plane-wave PAW r²SCAN, at a cutoff of 450 eV, with no spin–orbit coupling, zero-point energy, tunnelling or entropy. The periodic cell has 216 sites and one defect, 10.7 Å from its images. Its size is fixed, as are the atoms at its second boundary, 12.3 Å away. The perfect crystal's cell has 108 sites, and meshes that are about as dense. A learned potential proposed the defect's forms and the hops between them, some of several atoms at once, within about 4.5 Å of the boundary. An optimiser of ours then relaxed on r²SCAN's forces the forms that might be lowest, and the forms and saddles of the lowest routes, aiming at 0.03 eV/Å, on 4 k-points and with a Gaussian smearing of 0.25 eV. Those runs had no spin. It passed by those of the host's hops that the potential, corrected by the case's DFT results, put about 0.3 eV or more under their route's top. For some lesser hop it found only a path that stays under the route's top, and no saddle. Hops in which atoms pass from site to site in a ring round the cell were left out. Each relaxed hop was traced from end to end, in steps that move no atom by more than about 1 Å, so a short one may have no points but its ends and its top. No frequencies were calculated. Each energy is a single point on 20 k-points, with a search for lower electronic states, extrapolated from a smearing of 0.15 eV. There the program solves a few k-points and interpolates to the rest, and the search's trials take a coarser mesh. The other methods are such single points on r²SCAN's deciding structures, on 20 k-points, scaled to their own volume of Rh: PBEsol (360 eV, lengths × 0.9943) and RPBE (360 eV, lengths × 1.0142). Lengths, charges and moments are r²SCAN's. A route is a chain of hops that carries Mg on without end, at least partly along the named direction, and its migration barrier is its highest point over that defect's lowest form. A guest and its vacancy or extra atom travel together, within about half the cell's width, so routes on which they part are left out. Each activation energy counts from the lowest state in its own cell, so where the boundary binds the mover it can have a higher one than the crystal and still carry more. An activation energy adds the cost of forming that defect from the lowest state of Mg in the same cell, with the host's atoms taken from or given to the perfect crystal.", "known_errors": "In random cases without a gap, a second search, twice as hard and on another potential, changed the easiest direction's value by 0.03 eV on average (2% of the mean value), and by over 0.1 eV in 4 of 32, and the other direction's by 0.02 eV on average (1% of the mean value), and by over 0.1 eV in 3 of 32. In tests, mostly of metals' grain boundaries, a new search in a cell of about twice the area changed the easiest direction's value by 0.15 eV on average (8% of the mean value), and by over 0.1 eV in 7 of 12, and the other direction's by 0.13 eV on average (6% of the mean value), and by over 0.1 eV in 3 of 11. One ordered boundary or interface at 0 K isn't a real one, which is more disordered and has many routes.", "lab_check": "This sort missed its lab check, of activation energies in metals. Differences between guests in one metal were off by 0.41 eV, or 148% of their measured size. Differences between metals' self-diffusion were off by 0.50 eV, or 54% of their measured size. Most guests' measurements are of the triple product, which includes segregation, and were compared with the route's top over the guest in the perfect crystal. The median of three of our higher-energy boundaries stood for a polycrystal. Each was taken in its easiest direction, though a real polycrystal needs the harder ones too.", "clean_boundary": {"method": "r²SCAN", "crystal": "fcc", "sigma": 9, "disorientation_deg": 38.94, "energy_J_m2": 1.258, "excess_volume_A": 0.16, "work_of_separation_J_m2": 4.35, "roomiest_hole_radius_A": 2.01, "roomiest_hole_radius_in_the_bulk_A": 1.9, "repeat_in_coincidence_cells": 1, "found_by": "A search of 1,774 trials on interatomic potentials, ranked by the learned PET-MAD, varied the grains' slide, the boundary's number of atoms and its repeat, at the crystal's composition. r²SCAN relaxed the lowest candidates, and this is the lowest of those that ended soundly, or the simplest that ties with it. Another form lies within 3% of its energy."}, "in_the_perfect_crystal": [{"defect": "Mg on a site", "searched": {"PET-MAD": {"starts": 5, "forms": 1}, "r²SCAN": {"forms": 1}}, "forms": [{"form": "A", "Mg": {"neighbours_A": {"Rh": [2.7, 2.7, 2.7, 2.7, 2.7, 2.7, 2.7, 2.7, 2.7, 2.7, 2.7, 2.7]}, "next_atom_beyond_those_A": 3.78, "Voronoi_volume_A3": 14.0, "from_the_nearest_Rh_site_A": 0.0, "Bader_charge_e": 1.62}, "over_the_lowest_form_eV": {"r²SCAN": 0.0}}], "lowest_form_over_the_lowest_state_of_Mg_here_eV": {"r²SCAN": 0.0, "PBEsol": 0.0, "RPBE": 0.0}}, {"defect": "Mg in place of Rh, with one Rh vacancy", "searched": {"PET-MAD": {"starts": 20, "forms": 7, "paths": 19}, "r²SCAN": {"forms": 6, "paths": 2, "further_tops_looked_at": 5}}, "forms": [{"form": "A", "Mg": {"neighbours_A": {"Rh": [2.69, 2.69, 2.69, 2.69, 2.71, 2.71, 2.72, 2.72, 2.72, 2.72, 2.73, 2.76]}, "next_atom_beyond_those_A": 3.75, "Voronoi_volume_A3": 14.1, "from_the_nearest_Rh_site_A": 0.04, "Bader_charge_e": 1.62}, "emptiest_Rh_site_before_it_was_emptied": {"neighbours_A": {"Rh": [2.69, 2.69, 2.69, 2.69, 2.69, 2.69, 2.69, 2.69, 2.69, 2.69, 2.69, 2.69]}, "next_atom_beyond_those_A": 3.8, "Voronoi_volume_A3": 13.7}, "nearest_atom_to_that_site_now_A": 2.61, "Mg_to_that_A": 5.33, "over_the_lowest_form_eV": {"r²SCAN": 0.0}}, {"form": "B", "Mg": {"neighbours_A": {"Rh": [2.66, 2.66, 2.66, 2.66, 2.69, 2.69, 2.76, 2.76, 2.76, 2.76, 2.82]}, "next_atom_beyond_those_A": 3.65, "Voronoi_volume_A3": 15.4, "from_the_nearest_Rh_site_A": 0.14, "Bader_charge_e": 1.61}, "emptiest_Rh_site_before_it_was_emptied": {"neighbours_A": {"Rh": [2.69, 2.69, 2.69, 2.69, 2.69, 2.69, 2.69, 2.69, 2.69, 2.69, 2.69, 2.69]}, "next_atom_beyond_those_A": 3.8, "Voronoi_volume_A3": 13.7}, "nearest_atom_to_that_site_now_A": 2.55, "Mg_to_that_A": 2.55, "over_the_lowest_form_eV": {"r²SCAN": 0.04}}, {"form": "C", "Mg": {"neighbours_A": {"Rh": [2.7, 2.7, 2.7, 2.7, 2.7, 2.7, 2.7, 2.7, 2.7, 2.7, 2.71, 2.71]}, "next_atom_beyond_those_A": 3.78, "Voronoi_volume_A3": 14.0, "from_the_nearest_Rh_site_A": 0.0, "Bader_charge_e": 1.62}, "emptiest_Rh_site_before_it_was_emptied": {"neighbours_A": {"Rh": [2.69, 2.69, 2.69, 2.69, 2.69, 2.69, 2.69, 2.69, 2.69, 2.69, 2.69, 2.69]}, "next_atom_beyond_those_A": 3.8, "Voronoi_volume_A3": 13.7}, "nearest_atom_to_that_site_now_A": 2.64, "Mg_to_that_A": 6.58, "over_the_lowest_form_eV": {"r²SCAN": 0.08}}, {"form": "D", "Mg": {"neighbours_A": {"Rh": [2.69, 2.69, 2.7, 2.7, 2.7, 2.71, 2.71, 2.71, 2.71, 2.71, 2.72, 2.72]}, "next_atom_beyond_those_A": 3.78, "Voronoi_volume_A3": 14.0, "from_the_nearest_Rh_site_A": 0.01, "Bader_charge_e": 1.61}, "emptiest_Rh_site_before_it_was_emptied": {"neighbours_A": {"Rh": [2.69, 2.69, 2.69, 2.69, 2.69, 2.69, 2.69, 2.69, 2.69, 2.69, 2.69, 2.69]}, "next_atom_beyond_those_A": 3.8, "Voronoi_volume_A3": 13.7}, "nearest_atom_to_that_site_now_A": 2.63, "Mg_to_that_A": 4.65, "over_the_lowest_form_eV": {"r²SCAN": 0.08}}], "lowest_form_over_the_lowest_state_of_Mg_here_eV": {"r²SCAN": 1.74, "PBEsol": 1.97, "RPBE": 1.64}, "main_hops": [{"hop": 1, "between_forms": ["B", "B"], "atoms_that_move_A": [["Mg", 2.4]], "Mg_at_the_top": {"neighbours_A": {"Rh": [2.46, 2.46, 2.46, 2.47]}, "next_atom_beyond_those_A": 2.95, "Voronoi_volume_A3": 17.4, "Bader_charge_e": 1.6}, "top_over_its_two_ends_eV": {"r²SCAN": [0.67, 0.67]}, "top_over_the_lowest_form_eV": {"r²SCAN": 0.71}}, {"hop": 2, "between_forms": ["B", "D"], "atoms_that_move_A": [["Rh", 2.59]], "Rh_at_the_top": {"neighbours_A": {"Rh": [2.46, 2.46, 2.47, 2.47, 2.87, 2.91, 2.93, 2.93]}, "next_atom_beyond_those_A": 3.41, "Voronoi_volume_A3": 17.2, "Bader_charge_e": 0.05}, "top_over_its_two_ends_eV": {"r²SCAN": [1.81, 1.77]}, "top_over_the_lowest_form_eV": {"r²SCAN": 1.85}}], "lowest_route_in_any_direction": {"hops_in_a_repeat": 7, "repeat_A": 2.69, "highest_hop": 2, "migration_barrier_eV": {"r²SCAN": 1.85, "PBEsol": 1.95, "RPBE": 1.68}}}, {"defect": "Mg as an interstitial, or on a site beside an interstitial Rh atom", "not_calculated": "The learned potential put this defect's forms, and any routes that it found, over 1 eV above another's."}], "at_the_boundary": [{"defect": "Mg on a site", "searched": {"PET-MAD": {"starts": 26, "forms": 10}, "r²SCAN": {"forms": 1}}, "forms": [{"form": "A", "Mg": {"height_A": 2.19, "neighbours_A": {"Rh": [2.71, 2.71, 2.77, 2.8, 2.85, 2.85, 2.85, 2.85, 2.87, 2.87, 2.89, 2.89, 2.96]}, "next_atom_beyond_those_A": 3.83, "Voronoi_volume_A3": 15.7, "from_the_nearest_Rh_site_A": 0.04, "Bader_charge_e": 1.62}, "over_the_lowest_form_eV": {"r²SCAN": 0.0}}], "lowest_form_over_the_lowest_state_of_Mg_here_eV": {"r²SCAN": 0.0, "PBEsol": 0.0, "RPBE": 0.0}}, {"defect": "Mg in place of Rh, with one Rh vacancy", "searched": {"PET-MAD": {"starts": 242, "forms": 239, "paths": 609}, "r²SCAN": {"forms": 31, "paths": 20, "further_tops_looked_at": 27}}, "forms": [{"form": "A", "Mg": {"height_A": 2.18, "neighbours_A": {"Rh": [2.71, 2.71, 2.78, 2.83, 2.84, 2.85, 2.85, 2.86, 2.87, 2.87, 2.88, 2.89, 2.95]}, "next_atom_beyond_those_A": 3.83, "Voronoi_volume_A3": 15.7, "from_the_nearest_Rh_site_A": 0.04, "Bader_charge_e": 1.62}, "emptiest_Rh_site_before_it_was_emptied": {"height_A": 0.66, "neighbours_A": {"Rh": [2.57, 2.58, 2.58, 2.6, 2.63, 2.63, 2.69, 2.69, 2.71, 2.71, 3.01]}, "next_atom_beyond_those_A": 3.61, "Voronoi_volume_A3": 13.9}, "nearest_atom_to_that_site_now_A": 2.48, "Mg_to_that_A": 5.26, "over_the_lowest_form_eV": {"r²SCAN": 0.0}}, {"form": "B", "Mg": {"height_A": 2.19, "neighbours_A": {"Rh": [2.7, 2.7, 2.76, 2.81, 2.85, 2.85, 2.86, 2.86, 2.87, 2.87, 2.88, 2.88, 2.96]}, "next_atom_beyond_those_A": 3.82, "Voronoi_volume_A3": 15.7, "from_the_nearest_Rh_site_A": 0.04, "Bader_charge_e": 1.62}, "emptiest_Rh_site_before_it_was_emptied": {"height_A": 0.66, "neighbours_A": {"Rh": [2.57, 2.58, 2.58, 2.6, 2.63, 2.63, 2.69, 2.69, 2.71, 2.71, 3.01]}, "next_atom_beyond_those_A": 3.61, "Voronoi_volume_A3": 13.9}, "nearest_atom_to_that_site_now_A": 2.48, "Mg_to_that_A": 6.14, "over_the_lowest_form_eV": {"r²SCAN": 0.05}}, {"form": "C", "Mg": {"height_A": 2.19, "neighbours_A": {"Rh": [2.71, 2.71, 2.77, 2.8, 2.85, 2.86, 2.86, 2.86, 2.86, 2.86, 2.87, 2.88, 2.96]}, "next_atom_beyond_those_A": 3.84, "Voronoi_volume_A3": 15.6, "from_the_nearest_Rh_site_A": 0.03, "Bader_charge_e": 1.62}, "emptiest_Rh_site_before_it_was_emptied": {"height_A": 2.24, "neighbours_A": {"Rh": [2.57, 2.6, 2.62, 2.64, 2.64, 2.67, 2.67, 2.67, 2.67, 2.69, 2.69]}, "next_atom_beyond_those_A": 3.67, "Voronoi_volume_A3": 13.7}, "nearest_atom_to_that_site_now_A": 2.41, "Mg_to_that_A": 6.03, "over_the_lowest_form_eV": {"r²SCAN": 0.06}}, {"form": "D", "Mg": {"height_A": 2.18, "neighbours_A": {"Rh": [2.71, 2.71, 2.77, 2.8, 2.84, 2.85, 2.85, 2.86, 2.87, 2.88, 2.88, 2.89, 2.95]}, "next_atom_beyond_those_A": 3.82, "Voronoi_volume_A3": 15.6, "from_the_nearest_Rh_site_A": 0.05, "Bader_charge_e": 1.62}, "emptiest_Rh_site_before_it_was_emptied": {"height_A": 0.06, "neighbours_A": {"Rh": [2.59, 2.59, 2.63, 2.63, 2.67, 2.67, 2.69, 2.69, 2.83, 2.83, 2.85, 2.85]}, "next_atom_beyond_those_A": 3.61, "Voronoi_volume_A3": 14.0}, "nearest_atom_to_that_site_now_A": 2.49, "Mg_to_that_A": 4.74, "over_the_lowest_form_eV": {"r²SCAN": 0.11}}, {"form": "E", "Mg": {"height_A": 2.17, "neighbours_A": {"Rh": [2.75, 2.78, 2.81, 2.83, 2.83, 2.84, 2.91, 2.93, 2.95, 2.98, 2.98, 3.01]}, "next_atom_beyond_those_A": 3.63, "Voronoi_volume_A3": 18.4, "from_the_nearest_Rh_site_A": 0.25, "Bader_charge_e": 1.62}, "emptiest_Rh_site_before_it_was_emptied": {"height_A": 2.22, "neighbours_A": {"Rh": [2.69, 2.69, 2.75, 2.79, 2.8, 2.8, 2.83, 2.83, 2.84, 2.84, 2.85, 2.85, 3.01]}, "next_atom_beyond_those_A": 3.84, "Voronoi_volume_A3": 15.2}, "nearest_atom_to_that_site_now_A": 2.44, "Mg_to_that_A": 2.44, "over_the_lowest_form_eV": {"r²SCAN": 0.21}}, {"form": "F", "Mg": {"height_A": 0.12, "neighbours_A": {"Rh": [2.56, 2.58, 2.63, 2.64, 2.7, 2.71, 2.73, 2.74, 2.84, 2.84, 2.88, 2.94]}, "next_atom_beyond_those_A": 3.58, "Voronoi_volume_A3": 14.3, "from_the_nearest_Rh_site_A": 0.06, "Bader_charge_e": 1.61}, "emptiest_Rh_site_before_it_was_emptied": {"height_A": 0.66, "neighbours_A": {"Rh": [2.57, 2.58, 2.58, 2.6, 2.63, 2.63, 2.69, 2.69, 2.71, 2.71, 3.01]}, "next_atom_beyond_those_A": 3.61, "Voronoi_volume_A3": 13.9}, "nearest_atom_to_that_site_now_A": 2.47, "Mg_to_that_A": 4.5, "over_the_lowest_form_eV": {"r²SCAN": 0.46}}, {"form": "G", "Mg": {"height_A": 0.11, "neighbours_A": {"Rh": [2.56, 2.56, 2.61, 2.62, 2.69, 2.7, 2.73, 2.79, 2.86, 2.87, 2.88, 2.89]}, "next_atom_beyond_those_A": 3.56, "Voronoi_volume_A3": 14.3, "from_the_nearest_Rh_site_A": 0.04, "Bader_charge_e": 1.61}, "emptiest_Rh_site_before_it_was_emptied": {"height_A": 1.73, "neighbours_A": {"Rh": [2.59, 2.59, 2.63, 2.63, 2.66, 2.66, 2.69, 2.69, 2.71, 2.71, 2.79, 2.9]}, "next_atom_beyond_those_A": 3.73, "Voronoi_volume_A3": 13.7}, "nearest_atom_to_that_site_now_A": 2.43, "Mg_to_that_A": 4.59, "over_the_lowest_form_eV": {"r²SCAN": 0.47}}, {"form": "H", "Mg": {"height_A": 1.06, "neighbours_A": {"Rh": [2.55, 2.59, 2.59, 2.67, 2.7, 2.72, 2.73, 2.85, 2.86, 2.88, 2.92]}, "next_atom_beyond_those_A": 3.59, "Voronoi_volume_A3": 15.4, "from_the_nearest_Rh_site_A": 0.05, "Bader_charge_e": 1.61}, "emptiest_Rh_site_before_it_was_emptied": {"height_A": 0.06, "neighbours_A": {"Rh": [2.59, 2.59, 2.63, 2.63, 2.67, 2.67, 2.69, 2.69, 2.83, 2.83, 2.85, 2.85]}, "next_atom_beyond_those_A": 3.61, "Voronoi_volume_A3": 14.0}, "nearest_atom_to_that_site_now_A": 2.48, "Mg_to_that_A": 2.79, "over_the_lowest_form_eV": {"r²SCAN": 0.56}}, {"form": "I", "Mg": {"height_A": 0.06, "neighbours_A": {"Rh": [2.55, 2.56, 2.65, 2.66, 2.67, 2.68, 2.72, 2.75, 2.86, 2.91, 2.92]}, "next_atom_beyond_those_A": 3.41, "Voronoi_volume_A3": 15.1, "from_the_nearest_Rh_site_A": 0.08, "Bader_charge_e": 1.6}, "emptiest_Rh_site_before_it_was_emptied": {"height_A": 1.08, "neighbours_A": {"Rh": [2.57, 2.58, 2.58, 2.67, 2.67, 2.69, 2.69, 2.83, 2.83, 2.83, 2.83, 2.9]}, "next_atom_beyond_those_A": 3.63, "Voronoi_volume_A3": 14.1}, "nearest_atom_to_that_site_now_A": 2.41, "Mg_to_that_A": 2.76, "over_the_lowest_form_eV": {"r²SCAN": 0.62}}], "lowest_form_over_the_lowest_state_of_Mg_here_eV": {"r²SCAN": 1.31, "PBEsol": 1.5, "RPBE": 1.22}, "main_hops": [{"hop": 1, "between_forms": ["E", "E"], "atoms_that_move_A": [["Mg", 2.2]], "Mg_at_the_top": {"height_A": 2.11, "neighbours_A": {"Rh": [2.63, 2.64, 2.68, 2.69, 3.0, 3.01, 3.05, 3.05, 3.13, 3.13]}, "next_atom_beyond_those_A": 3.62, "Voronoi_volume_A3": 19.9, "Bader_charge_e": 1.62}, "top_over_its_two_ends_eV": {"r²SCAN": [0.18, 0.18]}, "top_over_the_lowest_form_eV": {"r²SCAN": 0.39}}, {"hop": 2, "between_forms": ["D", "one that isn't listed"], "atoms_that_move_A": [["Rh", 2.41]], "Rh_at_the_top": {"height_A": 0.05, "neighbours_A": {"Rh": [2.47, 2.5, 2.52, 2.6, 2.61]}, "next_atom_beyond_those_A": 2.91, "Voronoi_volume_A3": 17.2, "Bader_charge_e": 0.03}, "top_over_the_lowest_form_eV": {"r²SCAN": 1.15}}, {"hop": 3, "between_forms": ["D", "E"], "atoms_that_move_A": [["Rh", 2.85]], "Rh_at_the_top": {"height_A": 1.08, "neighbours_A": {"Rh": [2.44, 2.48, 2.49, 2.67, 2.71, 2.77, 2.8, 3.04]}, "next_atom_beyond_those_A": 3.41, "Voronoi_volume_A3": 17.7, "Bader_charge_e": 0.02}, "top_over_its_two_ends_eV": {"r²SCAN": [1.05, 0.95]}, "top_over_the_lowest_form_eV": {"r²SCAN": 1.16}}, {"hop": 4, "between_forms": ["I", "H"], "atoms_that_move_A": [["Mg", 2.73]], "Mg_at_the_top": {"height_A": 0.51, "neighbours_A": {"Rh": [2.42, 2.47, 2.48, 2.62, 2.62, 2.8, 2.87, 2.93]}, "next_atom_beyond_those_A": 3.23, "Voronoi_volume_A3": 16.9, "Bader_charge_e": 1.6}, "top_over_its_two_ends_eV": {"r²SCAN": [0.57, 0.63]}, "top_over_the_lowest_form_eV": {"r²SCAN": 1.19}}, {"hop": 5, "between_forms": ["I", "F"], "atoms_that_move_A": [["Rh", 2.33]], "Rh_at_the_top": {"height_A": 0.33, "neighbours_A": {"Rh": [2.41, 2.44, 2.6, 2.62, 2.74]}, "next_atom_beyond_those_A": 3.07, "Voronoi_volume_A3": 17.6, "Bader_charge_e": 0.05}, "top_over_its_two_ends_eV": {"r²SCAN": [1.06, 1.23]}, "top_over_the_lowest_form_eV": {"r²SCAN": 1.69}}, {"hop": 6, "between_forms": ["one that isn't listed", "one that isn't listed"], "atoms_that_move_A": [["Rh", 2.87]], "Rh_at_the_top": {"height_A": 1.67, "neighbours_A": {"Rh": [2.44, 2.52, 2.52, 2.62, 2.77, 2.81, 2.85, 3.02]}, "next_atom_beyond_those_A": 3.34, "Voronoi_volume_A3": 17.9, "Bader_charge_e": 0.03}, "top_over_the_lowest_form_eV": {"r²SCAN": 1.72}}, {"hop": 7, "between_forms": ["one that isn't listed", "G"], "atoms_that_move_A": [["Rh", 2.32]], "Rh_at_the_top": {"height_A": 0.98, "neighbours_A": {"Rh": [2.42, 2.43, 2.62, 2.72, 2.82, 2.84]}, "next_atom_beyond_those_A": 3.14, "Voronoi_volume_A3": 17.6, "Bader_charge_e": 0.04}, "top_over_the_lowest_form_eV": {"r²SCAN": 1.73}}, {"hop": 8, "between_forms": ["F", "G"], "atoms_that_move_A": [["Rh", 2.57]], "Rh_at_the_top": {"height_A": 1.04, "neighbours_A": {"Rh": [2.44, 2.44, 2.5, 2.51, 2.63, 2.73, 2.9]}, "next_atom_beyond_those_A": 3.25, "Voronoi_volume_A3": 16.5, "Bader_charge_e": 0.03}, "top_over_its_two_ends_eV": {"r²SCAN": [1.3, 1.28]}, "top_over_the_lowest_form_eV": {"r²SCAN": 1.76}}], "lowest_route_along_[1-10]": {"hops_in_a_repeat": 7, "repeat_A": {"[1-10]": 2.69, "[22-1]": 0.0}, "highest_hop": 3, "migration_barrier_eV": {"r²SCAN": 1.16, "PBEsol": 1.3, "RPBE": 1.09}}, "lowest_route_along_[22-1]": {"hops_in_a_repeat": 40, "repeat_A": {"[1-10]": 2.68, "[22-1]": 11.4}, "highest_hop": 8, "migration_barrier_eV": {"r²SCAN": 1.76, "PBEsol": 1.91, "RPBE": 1.68}}}, {"defect": "Mg as an interstitial, or on a site beside an interstitial Rh atom", "searched": {"PET-MAD": {"starts": 174, "forms": 53, "paths": 1276}, "r²SCAN": {"forms": 14, "paths": 9, "further_tops_looked_at": 22}}, "forms": [{"form": "A", "Mg": {"height_A": 2.17, "neighbours_A": {"Rh": [2.5, 2.54, 2.74, 2.78, 2.85, 2.85, 2.87, 2.88, 2.91, 2.94, 2.99, 3.0, 3.08]}, "next_atom_beyond_those_A": 3.66, "Voronoi_volume_A3": 15.4, "from_the_nearest_Rh_site_A": 0.19, "Bader_charge_e": 1.62}, "Rh_atom_farthest_off_a_site": {"height_A": 1.04, "neighbours_A": {"Rh": [2.33, 2.35, 2.35, 2.5, 2.54, 2.66, 2.81, 2.87]}, "next_atom_beyond_those_A": 3.06, "Voronoi_volume_A3": 13.4, "from_the_nearest_Rh_site_A": 1.42}, "Mg_to_that_A": 4.42, "host_atoms_well_off_their_sites": 2, "over_the_lowest_form_eV": {"r²SCAN": 0.0}}, {"form": "B", "Mg": {"height_A": 2.49, "neighbours_A": {"Rh": [2.4, 2.54, 2.57, 2.6, 2.72, 2.83, 2.85, 2.89, 3.0, 3.08]}, "next_atom_beyond_those_A": 3.1, "Voronoi_volume_A3": 15.1, "from_the_nearest_Rh_site_A": 0.46, "Bader_charge_e": 1.6}, "Rh_atom_farthest_off_a_site": {"height_A": 0.88, "neighbours_A": {"Rh": [2.31, 2.34, 2.47, 2.48, 2.72, 2.78, 2.8, 2.96, 2.99], "Mg": [2.4]}, "next_atom_beyond_those_A": 3.4, "Voronoi_volume_A3": 13.1, "from_the_nearest_Rh_site_A": 1.22}, "Mg_to_that_A": 2.4, "host_atoms_well_off_their_sites": 2, "over_the_lowest_form_eV": {"r²SCAN": 0.17}}, {"form": "C", "Mg": {"height_A": 2.33, "neighbours_A": {"Rh": [2.67, 2.67, 2.73, 2.74, 2.74, 2.76, 2.76, 2.82, 2.83, 2.84, 2.85, 2.85, 3.2]}, "next_atom_beyond_those_A": 3.76, "Voronoi_volume_A3": 15.0, "from_the_nearest_Rh_site_A": 0.18, "Bader_charge_e": 1.62}, "Rh_atom_farthest_off_a_site": {"height_A": 0.98, "neighbours_A": {"Rh": [2.33, 2.34, 2.34, 2.51, 2.51, 2.66, 2.86, 2.86, 3.03, 3.03]}, "next_atom_beyond_those_A": 3.35, "Voronoi_volume_A3": 13.2, "from_the_nearest_Rh_site_A": 1.36}, "Mg_to_that_A": 6.49, "host_atoms_well_off_their_sites": 2, "over_the_lowest_form_eV": {"r²SCAN": 0.3}}, {"form": "D", "Mg": {"height_A": 2.05, "neighbours_A": {"Rh": [2.36, 2.39]}, "next_atom_beyond_those_A": 2.65, "Voronoi_volume_A3": 15.0, "from_the_nearest_Rh_site_A": 0.91, "Bader_charge_e": 1.6}, "Rh_atom_farthest_off_a_site": {"height_A": 1.71, "neighbours_A": {"Rh": [2.29, 2.38], "Mg": [2.36]}, "next_atom_beyond_those_A": 2.69, "Voronoi_volume_A3": 14.1, "from_the_nearest_Rh_site_A": 1.55}, "Mg_to_that_A": 2.36, "host_atoms_well_off_their_sites": 1, "over_the_lowest_form_eV": {"r²SCAN": 0.36}}, {"form": "E", "Mg": {"height_A": 1.34, "neighbours_A": {"Rh": [2.42, 2.49, 2.54, 2.57, 2.63, 2.64, 2.64, 2.7]}, "next_atom_beyond_those_A": 2.99, "Voronoi_volume_A3": 13.9, "from_the_nearest_Rh_site_A": 0.65, "Bader_charge_e": 1.6}, "Rh_atom_farthest_off_a_site": {"height_A": 0.84, "neighbours_A": {"Rh": [2.33, 2.37, 2.39, 2.48, 2.49, 2.72, 2.79, 2.8, 2.93, 2.94]}, "next_atom_beyond_those_A": 3.4, "Voronoi_volume_A3": 13.1, "from_the_nearest_Rh_site_A": 1.18}, "Mg_to_that_A": 4.52, "host_atoms_well_off_their_sites": 2, "over_the_lowest_form_eV": {"r²SCAN": 0.42}}, {"form": "F", "Mg": {"height_A": 0.87, "neighbours_A": {"Rh": [2.28, 2.35, 2.35, 2.48, 2.48, 2.67, 2.79, 2.79, 2.94, 2.95]}, "next_atom_beyond_those_A": 3.36, "Voronoi_volume_A3": 12.8, "from_the_nearest_Rh_site_A": 1.2, "Bader_charge_e": 1.57}, "host_atoms_well_off_their_sites": 1, "over_the_lowest_form_eV": {"r²SCAN": 0.83}}], "lowest_form_over_the_lowest_state_of_Mg_here_eV": {"r²SCAN": 2.92, "PBEsol": 3.32, "RPBE": 2.78}, "main_hops": [{"hop": 1, "between_forms": ["D", "B"], "atoms_that_move_A": [["Rh", 1.89], ["Mg", 1.58], ["Rh", 1.37], ["Rh", 1.06], ["Rh", 0.95]], "Mg_at_the_top": {"height_A": 1.98, "neighbours_A": {"Rh": [2.39, 2.39]}, "next_atom_beyond_those_A": 2.66, "Voronoi_volume_A3": 15.0, "Bader_charge_e": 1.6}, "top": "A saddle that converged only to 0.23 eV/Å.", "top_over_its_two_ends_eV": {"r²SCAN": [0.18, 0.38]}, "top_over_the_lowest_form_eV": {"r²SCAN": 0.54}}, {"hop": 2, "between_forms": ["C", "D"], "atoms_that_move_A": [["Rh", 1.57], ["Rh", 1.3], ["Rh", 0.99], ["Mg", 0.93], ["Rh", 0.82]], "Mg_at_the_top": {"height_A": 2.3, "neighbours_A": {"Rh": [2.38, 2.5, 2.58, 2.58, 2.73, 2.79, 2.81, 2.93, 2.95]}, "next_atom_beyond_those_A": 3.07, "Voronoi_volume_A3": 14.8, "Bader_charge_e": 1.6}, "top_over_its_two_ends_eV": {"r²SCAN": [0.36, 0.3]}, "top_over_the_lowest_form_eV": {"r²SCAN": 0.66}}, {"hop": 3, "between_forms": ["F", "one that isn't listed"], "atoms_that_move_A": [["Rh", 2.3], ["Rh", 2.02], ["Rh", 1.9], ["Rh", 1.12], ["Mg", 1.0], ["Rh", 0.81]], "Mg_at_the_top": {"height_A": 0.47, "neighbours_A": {"Rh": [2.47, 2.52, 2.54, 2.6, 2.6, 2.65, 2.71, 2.76, 2.81, 2.92, 2.93, 3.13]}, "next_atom_beyond_those_A": 3.59, "Voronoi_volume_A3": 13.8, "Bader_charge_e": 1.6}, "top_over_the_lowest_form_eV": {"r²SCAN": 0.96}}, {"hop": 4, "between_forms": ["F", "E"], "atoms_that_move_A": [["Mg", 2.09], ["Rh", 1.78], ["Rh", 1.25], ["Rh", 1.08]], "Mg_at_the_top": {"height_A": 1.62, "neighbours_A": {"Rh": [2.32, 2.32, 2.35]}, "next_atom_beyond_those_A": 2.59, "Voronoi_volume_A3": 13.3, "Bader_charge_e": 1.58}, "top_over_its_two_ends_eV": {"r²SCAN": [0.15, 0.56]}, "top_over_the_lowest_form_eV": {"r²SCAN": 0.98}}], "lowest_route_along_[1-10]": {"hops_in_a_repeat": 4, "repeat_A": {"[1-10]": 2.69, "[22-1]": 0.0}, "highest_hop": 2, "migration_barrier_eV": {"r²SCAN": 0.66, "PBEsol": 0.74, "RPBE": 0.64}}, "lowest_route_along_[22-1]": {"hops_in_a_repeat": 20, "repeat_A": {"[1-10]": 0.0, "[22-1]": 11.4}, "highest_hop": 4, "migration_barrier_eV": {"r²SCAN": 0.98, "PBEsol": 1.02, "RPBE": 0.97}}}], "result": {"in the perfect crystal": {"carried_in_r²SCAN_by": "Mg in place of Rh, with one Rh vacancy", "activation_energy_eV": {"r²SCAN": 3.59, "PBEsol": 3.92, "RPBE": 3.31}}, "along [1-10]": {"carried_in_r²SCAN_by": "Mg in place of Rh, with one Rh vacancy", "activation_energy_eV": {"r²SCAN": 2.47, "PBEsol": 2.8, "RPBE": 2.31}}, "along [22-1]": {"carried_in_r²SCAN_by": "Mg in place of Rh, with one Rh vacancy", "activation_energy_eV": {"r²SCAN": 3.06, "PBEsol": 3.41, "RPBE": 2.9}}, "segregation_energy_eV_negative_if_bound": {"r²SCAN": -0.65, "PBEsol": -0.7, "RPBE": -0.63}, "easiest_top_over_the_lowest_state_in_the_perfect_crystal_eV": {"r²SCAN": 1.82, "PBEsol": 2.1, "RPBE": 1.68}, "easiest_direction_less_the_perfect_crystal_eV": {"r²SCAN": -1.13, "PBEsol": -1.12, "RPBE": -1.0}, "agreement": "The methods agree on the sign. In r²SCAN, PBEsol and RPBE the activation energy is lower along the boundary. They span 0.13 eV, or 12% of the largest.", "with_the_segregation_energy_counted": {"about": "That difference plus the segregation energy is the change in the activation energy of the flux of Mg, while it's dilute and in equilibrium with the perfect crystal. A strongly bound one soon fills its sites, and then gains less.", "easiest_direction_less_the_perfect_crystal_eV": {"r²SCAN": -1.78, "PBEsol": -1.82, "RPBE": -1.63}, "agreement": "The methods agree on the sign. In r²SCAN, PBEsol and RPBE that flux has a lower activation energy along the boundary. They span 0.19 eV, or 10% of the largest."}, "log10_rates": {"about": "The common logarithm of (kT/h) exp(−E/kT), per second, with that activation energy as E. The prefactor is assumed, and entropies and correlation are left out, so it may be off by a few powers of ten.", "at_100_C": {"easiest direction": {"r²SCAN": -20.5, "PBEsol": -24.9, "RPBE": -18.3, "spread": 6.6}, "perfect crystal": {"r²SCAN": -35.6, "PBEsol": -40.1, "RPBE": -31.8, "spread": 8.3}}, "at_400_C": {"easiest direction": {"r²SCAN": -5.3, "PBEsol": -7.8, "RPBE": -4.1, "spread": 3.7}, "perfect crystal": {"r²SCAN": -13.7, "PBEsol": -16.2, "RPBE": -11.6, "spread": 4.6}}}}, "structures": {"of": "Mg in place of Rh, with one Rh vacancy, at the boundary, relaxed in r²SCAN", "cell_A": [[10.7498, 0.0, 0.0], [5.3749, 11.4019, 0.0], [0.0, 0.0, 24.5042]], "boundary_at_z_A": 12.25, "symbols": "Rh Rh Rh Rh Rh Rh Rh Rh Rh Rh Rh Rh Rh Rh Rh Rh Rh Rh Rh Rh Rh Rh Rh Rh Rh Rh Rh Rh Rh Rh Rh Rh Rh Rh Rh Rh Rh Rh Rh Rh Rh Rh Rh Rh Rh Rh Rh Rh Rh Rh Rh Rh Rh Rh Rh Rh Rh Rh Rh Rh Rh Rh Rh Rh Rh Rh Rh Rh Rh Rh Rh Rh Rh Rh Rh Rh Rh Rh Rh Rh Rh Rh Rh Rh Rh Rh Rh Rh Rh Rh Rh Rh Rh Rh Rh Rh Rh Rh Rh Rh Rh Rh Rh Rh Rh Rh Rh Rh Rh Rh Rh Rh Rh Rh Rh Rh Rh Rh Rh Rh Rh Rh Rh Rh Rh Rh Rh Rh Rh Rh Rh Rh Rh Rh Rh Rh Rh Rh Rh Rh Rh Rh Rh Rh Rh Rh Rh Rh Rh Rh Rh Rh Rh Rh Rh Rh Rh Rh Rh Rh Rh Rh Rh Rh Rh Rh Rh Rh Rh Rh Rh Rh Rh Rh Rh Rh Rh Rh Rh Rh Rh Rh Rh Rh Rh Rh Rh Rh Rh Rh Rh Rh Rh Rh Rh Rh Rh Rh Rh Rh Rh Rh Rh Rh Rh Rh Rh Rh Rh Rh Rh Rh Rh Rh Mg", "lowest_form_A": [[0.67, 2.84, 0.06], [0.67, 10.68, 0.66], [0.67, 6.33, 1.08], [2.02, 1.38, 1.73], [0.67, 7.08, 22.78], [2.02, 0.63, 23.42], [2.02, 4.98, 23.85], [2.02, 8.54, 24.44], [3.36, 2.84, 0.06], [3.36, 10.68, 0.66], [3.36, 6.33, 1.08], [4.7, 1.38, 1.73], [3.36, 7.08, 22.78], [4.7, 0.63, 23.42], [4.7, 4.98, 23.85], [4.7, 8.54, 24.44], [6.05, 2.84, 0.06], [6.05, 10.68, 0.66], [6.05, 6.33, 1.08], [7.39, 1.38, 1.73], [6.05, 7.08, 22.78], [7.39, 0.63, 23.42], [7.39, 4.98, 23.85], [7.39, 8.54, 24.44], [8.73, 2.84, 0.06], [8.73, 10.68, 0.66], [8.73, 6.33, 1.08], [10.08, 1.38, 1.73], [8.73, 7.08, 22.78], [10.08, 0.63, 23.42], [10.08, 4.98, 23.85], [10.08, 8.54, 24.44], [2.01, 4.12, 2.23], [0.67, 8.62, 2.24], [0.67, 11.06, 3.2], [2.02, 6.62, 3.38], [0.67, 2.26, 3.85], [2.02, 9.16, 4.45], [0.67, 4.72, 4.66], [2.02, 0.37, 5.33], [0.67, 7.22, 5.63], [2.01, 2.84, 6.15], [0.67, 9.87, 6.64], [2.01, 5.32, 6.94], [0.67, 0.97, 7.59], [2.0, 7.92, 7.82], [0.66, 3.45, 8.43], [2.01, 10.46, 8.9], [0.67, 6.05, 9.11], [0.67, 8.42, 10.05], [1.99, 4.38, 10.56], [0.67, 10.7, 11.22], [0.67, 2.89, 12.21], [1.99, 8.45, 12.33], [2.02, 0.72, 12.9], [1.97, 5.14, 13.28], [0.67, 10.01, 13.96], [0.68, 7.28, 14.48], [2.01, 2.8, 14.48], [2.02, 0.34, 15.44], [0.68, 4.8, 15.6], [2.02, 9.14, 16.09], [0.67, 2.24, 16.69], [2.02, 6.68, 16.9], [0.67, 11.02, 17.57], [2.01, 4.18, 17.87], [0.67, 8.56, 18.38], [2.02, 1.53, 18.87], [0.67, 6.08, 19.18], [2.02, 10.43, 19.85], [0.67, 3.47, 20.06], [2.02, 7.97, 20.66], [0.67, 0.92, 21.13], [2.02, 5.36, 21.31], [2.02, 2.92, 22.26], [0.67, 9.82, 22.28], [4.7, 4.12, 2.23], [3.36, 8.62, 2.24], [3.36, 11.06, 3.2], [4.7, 6.62, 3.38], [3.36, 2.26, 3.85], [4.7, 9.16, 4.45], [3.35, 4.72, 4.67], [4.71, 0.37, 5.32], [3.36, 7.22, 5.63], [4.7, 2.84, 6.14], [3.36, 9.87, 6.64], [4.7, 5.33, 6.92], [3.37, 0.96, 7.6], [4.7, 7.93, 7.82], [3.35, 3.44, 8.4], [4.71, 10.48, 8.9], [3.36, 6.04, 9.06], [3.35, 8.46, 10.03], [4.73, 1.56, 10.07], [4.69, 4.29, 10.51], [3.36, 10.75, 11.19], [3.38, 6.4, 11.58], [3.36, 2.89, 12.23], [4.69, 8.52, 12.34], [4.7, 0.73, 12.9], [4.71, 5.08, 13.34], [3.35, 10.03, 13.95], [3.37, 7.29, 14.49], [4.71, 2.78, 14.5], [4.71, 0.34, 15.44], [3.36, 4.79, 15.61], [4.7, 9.15, 16.08], [3.36, 2.24, 16.69], [4.7, 6.69, 16.9], [3.36, 11.03, 17.57], [4.7, 4.18, 17.87], [3.36, 8.56, 18.37], [4.7, 1.52, 18.88], [3.36, 6.08, 19.18], [4.71, 10.43, 19.85], [3.36, 3.47, 20.06], [4.7, 7.97, 20.66], [3.36, 0.92, 21.13], [4.7, 5.36, 21.3], [4.7, 2.92, 22.26], [3.36, 9.82, 22.28], [7.39, 4.12, 2.23], [6.04, 8.62, 2.24], [6.05, 11.06, 3.2], [7.39, 6.62, 3.38], [6.05, 2.27, 3.85], [7.39, 9.16, 4.45], [6.05, 4.72, 4.65], [7.39, 0.37, 5.33], [6.04, 7.22, 5.63], [7.39, 2.84, 6.14], [6.05, 9.87, 6.64], [7.39, 5.32, 6.93], [6.04, 0.96, 7.61], [7.39, 7.91, 7.81], [6.04, 3.42, 8.4], [7.39, 10.46, 8.89], [6.04, 6.02, 9.05], [6.05, 8.46, 10.02], [7.39, 1.56, 10.04], [7.39, 4.29, 10.51], [6.04, 10.72, 11.21], [6.05, 6.4, 11.58], [6.04, 2.87, 12.2], [7.4, 8.52, 12.33], [7.39, 0.73, 12.89], [7.4, 5.07, 13.33], [6.05, 10.03, 13.96], [6.05, 7.28, 14.49], [7.39, 2.78, 14.49], [7.39, 0.34, 15.44], [6.05, 4.79, 15.63], [7.4, 9.15, 16.08], [6.05, 2.24, 16.69], [7.39, 6.69, 16.9], [6.05, 11.03, 17.57], [7.4, 4.18, 17.87], [6.05, 8.56, 18.37], [7.39, 1.53, 18.87], [6.05, 6.08, 19.17], [7.39, 10.43, 19.85], [6.05, 3.47, 20.05], [7.39, 7.97, 20.66], [6.05, 0.92, 21.13], [7.39, 5.36, 21.3], [7.39, 2.92, 22.26], [6.05, 9.82, 22.28], [10.08, 4.12, 2.23], [8.73, 8.62, 2.24], [8.74, 11.06, 3.2], [10.08, 6.62, 3.38], [8.73, 2.27, 3.85], [10.07, 9.16, 4.45], [8.74, 4.72, 4.66], [10.07, 0.37, 5.32], [8.74, 7.22, 5.63], [10.08, 2.84, 6.13], [8.73, 9.87, 6.64], [10.07, 5.32, 6.93], [8.73, 0.96, 7.62], [10.08, 7.93, 7.82], [8.75, 3.42, 8.42], [10.07, 10.47, 8.9], [8.74, 6.02, 9.06], [8.75, 8.45, 10.03], [10.06, 1.57, 10.07], [10.1, 4.35, 10.54], [8.75, 10.72, 11.21], [8.72, 6.39, 11.57], [8.74, 2.88, 12.2], [10.12, 8.41, 12.35], [10.08, 0.74, 12.9], [10.12, 5.16, 13.29], [8.75, 10.02, 13.94], [8.73, 7.28, 14.49], [10.08, 2.81, 14.49], [10.07, 0.35, 15.43], [8.74, 4.79, 15.61], [10.08, 9.14, 16.09], [8.74, 2.24, 16.69], [10.08, 6.68, 16.9], [8.74, 11.03, 17.57], [10.08, 4.18, 17.87], [8.74, 8.56, 18.37], [10.08, 1.53, 18.88], [8.74, 6.08, 19.18], [10.08, 10.43, 19.85], [8.74, 3.47, 20.06], [10.08, 7.97, 20.66], [8.74, 0.92, 21.13], [10.08, 5.36, 21.31], [10.08, 2.92, 22.26], [8.73, 9.82, 22.28], [2.02, 1.57, 10.07]], "top_of_the_easiest_route_A": [[0.67, 2.84, 0.06], [0.67, 10.68, 0.66], [0.67, 6.33, 1.08], [2.02, 1.38, 1.73], [0.67, 7.08, 22.78], [2.02, 0.63, 23.42], [2.02, 4.98, 23.85], [2.02, 8.54, 24.44], [3.36, 2.84, 0.06], [3.36, 10.68, 0.66], [3.36, 6.33, 1.08], [4.7, 1.38, 1.73], [3.36, 7.08, 22.78], [4.7, 0.63, 23.42], [4.7, 4.98, 23.85], [4.7, 8.54, 24.44], [6.05, 2.84, 0.06], [6.05, 10.68, 0.66], [6.05, 6.33, 1.08], [7.39, 1.38, 1.73], [6.05, 7.08, 22.78], [7.39, 0.63, 23.42], [7.39, 4.98, 23.85], [7.39, 8.54, 24.44], [8.73, 2.84, 0.06], [8.73, 10.68, 0.66], [8.73, 6.33, 1.08], [10.08, 1.38, 1.73], [8.73, 7.08, 22.78], [10.08, 0.63, 23.42], [10.08, 4.98, 23.85], [10.08, 8.54, 24.44], [2.01, 4.12, 2.23], [0.67, 8.62, 2.24], [0.67, 11.06, 3.2], [2.02, 6.62, 3.37], [0.67, 2.26, 3.84], [2.02, 9.16, 4.45], [0.67, 4.72, 4.65], [2.02, 0.36, 5.32], [0.68, 7.22, 5.63], [2.02, 2.84, 6.12], [0.66, 9.86, 6.64], [2.01, 5.32, 6.92], [0.69, 0.97, 7.59], [2.01, 7.92, 7.82], [0.69, 3.42, 8.39], [2.0, 10.46, 8.88], [0.67, 6.02, 9.05], [0.66, 8.48, 10.02], [2.03, 4.3, 10.5], [0.64, 10.75, 11.22], [0.66, 6.39, 11.58], [0.67, 2.9, 12.23], [2.0, 8.54, 12.33], [2.0, 0.73, 12.9], [2.0, 5.11, 13.36], [0.66, 10.04, 13.97], [0.67, 7.3, 14.51], [2.01, 2.8, 14.52], [2.01, 0.36, 15.46], [0.67, 4.79, 15.65], [2.01, 9.16, 16.09], [0.66, 2.25, 16.71], [2.01, 6.7, 16.91], [0.68, 11.04, 17.58], [2.01, 4.19, 17.89], [0.67, 8.56, 18.38], [2.02, 1.54, 18.87], [0.67, 6.09, 19.19], [2.01, 10.43, 19.86], [0.67, 3.47, 20.07], [2.01, 7.98, 20.66], [0.67, 0.92, 21.13], [2.01, 5.36, 21.31], [2.01, 2.92, 22.27], [0.67, 9.83, 22.28], [4.7, 4.12, 2.22], [3.36, 8.62, 2.24], [3.36, 11.06, 3.2], [4.7, 6.62, 3.37], [3.36, 2.26, 3.84], [4.71, 9.16, 4.45], [3.36, 4.72, 4.65], [4.72, 0.36, 5.31], [3.36, 7.22, 5.63], [4.72, 2.84, 6.13], [3.37, 9.86, 6.64], [4.72, 5.32, 6.92], [3.38, 0.98, 7.54], [4.71, 7.93, 7.82], [3.37, 3.45, 8.34], [4.72, 10.49, 8.9], [3.36, 6.03, 9.05], [3.36, 8.48, 10.02], [5.61, 2.12, 11.17], [4.66, 4.34, 10.56], [3.35, 10.76, 11.2], [3.35, 6.41, 11.6], [3.34, 2.96, 12.3], [4.69, 8.53, 12.34], [4.64, 0.72, 12.97], [4.71, 5.14, 13.37], [3.34, 10.07, 13.96], [3.35, 7.32, 14.51], [4.73, 2.81, 14.48], [4.7, 0.36, 15.47], [3.36, 4.8, 15.64], [4.69, 9.16, 16.09], [3.36, 2.25, 16.7], [4.7, 6.7, 16.91], [3.34, 11.04, 17.57], [4.7, 4.19, 17.89], [3.36, 8.57, 18.38], [4.7, 1.53, 18.88], [3.36, 6.09, 19.18], [4.7, 10.44, 19.85], [3.36, 3.47, 20.07], [4.7, 7.98, 20.66], [3.36, 0.93, 21.13], [4.7, 5.37, 21.31], [4.7, 2.93, 22.27], [3.36, 9.83, 22.28], [7.39, 4.12, 2.22], [6.05, 8.62, 2.24], [6.06, 11.05, 3.19], [7.39, 6.62, 3.37], [6.05, 2.26, 3.84], [7.4, 9.16, 4.45], [6.05, 4.72, 4.64], [7.4, 0.36, 5.32], [6.05, 7.22, 5.63], [7.39, 2.84, 6.12], [6.06, 9.87, 6.64], [7.39, 5.31, 6.92], [6.05, 0.96, 7.58], [7.39, 7.91, 7.82], [6.03, 3.4, 8.44], [7.41, 10.48, 8.9], [6.05, 6.01, 9.06], [6.05, 8.47, 10.03], [7.59, 1.5, 9.87], [7.32, 4.21, 10.59], [6.04, 10.74, 11.21], [6.04, 6.38, 11.58], [7.37, 8.49, 12.36], [7.32, 0.84, 12.84], [7.38, 5.11, 13.36], [6.03, 10.04, 13.97], [6.04, 7.3, 14.51], [7.36, 2.82, 14.46], [7.38, 0.37, 15.42], [6.04, 4.79, 15.64], [7.38, 9.16, 16.1], [6.05, 2.26, 16.7], [7.38, 6.69, 16.92], [6.04, 11.04, 17.58], [7.39, 4.19, 17.89], [6.04, 8.57, 18.38], [7.38, 1.53, 18.88], [6.04, 6.09, 19.18], [7.39, 10.44, 19.85], [6.04, 3.47, 20.07], [7.39, 7.98, 20.66], [6.04, 0.92, 21.14], [7.39, 5.37, 21.31], [7.39, 2.93, 22.27], [6.04, 9.83, 22.28], [10.08, 4.12, 2.22], [8.73, 8.62, 2.24], [8.74, 11.05, 3.19], [10.08, 6.62, 3.37], [8.73, 2.26, 3.84], [10.08, 9.15, 4.45], [8.73, 4.72, 4.64], [10.09, 0.36, 5.31], [8.73, 7.21, 5.63], [10.08, 2.84, 6.12], [8.74, 9.87, 6.64], [10.07, 5.32, 6.92], [8.76, 0.96, 7.55], [10.06, 7.91, 7.82], [8.75, 3.41, 8.39], [10.06, 10.51, 8.92], [8.71, 5.98, 9.06], [8.73, 8.44, 10.02], [10.2, 1.57, 10.08], [10.09, 4.28, 10.51], [8.72, 10.62, 11.29], [8.72, 6.37, 11.57], [8.76, 2.9, 12.23], [10.08, 8.48, 12.36], [10.06, 0.75, 12.89], [10.07, 5.11, 13.37], [8.72, 10.03, 13.98], [8.73, 7.3, 14.54], [10.07, 2.8, 14.51], [10.07, 0.36, 15.44], [8.72, 4.79, 15.64], [10.07, 9.15, 16.1], [8.72, 2.25, 16.69], [10.07, 6.69, 16.92], [8.73, 11.04, 17.58], [10.07, 4.19, 17.89], [8.73, 8.56, 18.38], [10.06, 1.54, 18.87], [8.73, 6.09, 19.19], [10.08, 10.44, 19.85], [8.73, 3.47, 20.07], [10.07, 7.98, 20.66], [8.73, 0.92, 21.13], [10.08, 5.36, 21.31], [10.08, 2.92, 22.27], [8.73, 9.83, 22.28], [2.35, 1.55, 10.1]]}, "run_times": ["search for forms and paths on the learned potential PET-MAD, 28 runs (107 to 217 atoms): 2 to 2,742 s each on 8 vCPUs (AMD EPYC, Intel Xeon).", "search for forms and paths on the learned potential PET-MAD, 2 runs (215 to 217 atoms): 3,129 to 12,562 s each on 16 vCPUs (AMD EPYC, Intel Xeon).", "force constants on the learned potential PET-MAD, from which DFT's optimiser starts, 35 runs (215 to 217 atoms): 65 to 390 s each on 8 vCPUs (AMD EPYC, Intel Xeon).", "r²SCAN relaxations of forms, paths and saddles in the DFT code, 42 runs (215 to 217 atoms): 15 to 464 s each on one H100.", "r²SCAN single point, with a search for lower electronic states, in the DFT code, 35 runs (107 to 217 atoms): 33 to 114 s each on one H100.", "PBEsol stresses of the perfect crystal, for its lattice, in the DFT code (1 atoms): 6 s on 16 vCPUs (AMD EPYC).", "PBEsol single point, with a search for lower electronic states, in the DFT code, 11 runs (215 to 217 atoms): 35 to 46 s each on one H100.", "RPBE stresses of the perfect crystal, for its lattice, in the DFT code (1 atoms): 5 s on 16 vCPUs (AMD EPYC).", "RPBE single point, with a search for lower electronic states, in the DFT code, 11 runs (215 to 217 atoms): 38 to 53 s each on one H100.", "r²SCAN single point, with a search for lower electronic states, in the DFT code, 2 runs (108 to 216 atoms): 39 to 89 s each on one H200.", "PBEsol single point, with a search for lower electronic states, in the DFT code (216 atoms): 39 s on one H200.", "RPBE single point, with a search for lower electronic states, in the DFT code (216 atoms): 42 s on one H200.", "r²SCAN relaxations of forms, paths and saddles in the DFT code, 8 runs (107 to 108 atoms): 243 to 603 s each on 8 vCPUs (AMD EPYC, AMD EPYC 9755, Intel Xeon, Intel Xeon 6975P-C).", "PBEsol single point, with a search for lower electronic states, in the DFT code, 5 runs (107 to 108 atoms): 139 to 614 s each on 8 vCPUs (AMD EPYC, AMD EPYC 9755, Intel Xeon Platinum 8488C).", "RPBE single point, with a search for lower electronic states, in the DFT code, 5 runs (107 to 108 atoms): 259 to 906 s each on 8 vCPUs (AMD EPYC, AMD EPYC 9755, Intel Xeon, Intel Xeon 6975P-C)."]}